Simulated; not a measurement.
{"formula": "BaRuRhAs2", "space_group": "I-4m2", "property": "orbital make-up of the electronic states", "method": {"name": "r²SCAN, with Löwdin's projections of the states", "program": "our DFT code", "known_error": "In our tests on 61 crystals, our DFT code and VASP agreed within 0.05 eV on a centre and 1 point on a share nine times in ten, but another choice of orbitals often changes a share by 10 to 60% of itself, and typically moves a centre by 0.1 eV, or by 0.3 for an early metal's d and 0.7 for a metal's p."}, "notes": ["Our DFT code projects the states on free atoms' orbitals, made orthogonal by Löwdin's method, and our own script averages over energy, so counts and shares are approximate.", "A shell's centre is the mean energy of the middle 80% of its filled states, over all its element's atoms, and its marks are the means around their 10% and 90% points. Its count includes its share of the bonds, so a formally empty shell has one too.", "Energies are from the Fermi level, and states are counted down to −12 eV, or −17 for Ba 5p, As 4s and As 4p. A shell may have gaps between its marks, so its centre is a mean and needn't be a level. Weight in a distant band can pull a mark far out, and the centre too.", "Densities of states are of both spins, and are converged to about 5%, except beside narrow peaks and in dips. Those at the Fermi level are averaged over about 0.1 eV, so beside a steep edge they take in its tail.", "The rest of the states lies in shells that aren't named, such as most elements' outer s, or in no orbital, as between the atoms. Most metals' empty p shells aren't projected on, so their neighbours' counts and shares take in part of that weight.", "The empty d shell of Ba is projected on for the shares, and not for the counts.", "The d shell of Ba is wide enough to take in part of the neighbours' states, so its weight at the Fermi level can be too high.", "These states are calculated without spin–orbit coupling, which would split Ba 5p."], "values": {"filled_shells": {"Ba 5p": {"electrons_per_atom": 6.0, "centre_eV": -14.39, "lower_mark_eV": -14.8, "upper_mark_eV": -13.6}, "Ru 4d": {"electrons_per_atom": 7.4, "centre_eV": -2.8, "lower_mark_eV": -5.3, "upper_mark_eV": -1.1}, "Rh 4d": {"electrons_per_atom": 8.3, "centre_eV": -3.26, "lower_mark_eV": -5.4, "upper_mark_eV": -1.4}, "As 4s": {"electrons_per_atom": 1.7, "centre_eV": -11.98, "lower_mark_eV": -12.8, "upper_mark_eV": -7.6}, "As 4p": {"electrons_per_atom": 3.8, "centre_eV": -4.26, "lower_mark_eV": -5.8, "upper_mark_eV": -1.5}}, "states_at_the_fermi_level_per_eV_per_atom": 0.41, "mean_states_per_eV_per_atom_in_ranges_from_the_fermi_level": {"−1.5 to 0 eV": 0.46, "−0.3 to 0 eV": 0.29, "0 to 0.3 eV": 0.51, "0 to 1.5 eV": 0.73}, "shares_at_the_fermi_level_percent": {"Ba 5d": 26, "Ru 4d": 25, "As 4p": 22, "Rh 4d": 15, "As 4s": 2, "the rest": 10}, "states_at_the_fermi_level_per_eV_per_atom_of_its_element": {"Ba 5d": 0.54, "Ru 4d": 0.51, "Rh 4d": 0.3, "As 4s": 0.022, "As 4p": 0.23}}, "structure": {"cell": {"a": 4.1, "c": 12.796}, "sites": [["Ba", "2a", 0, 0, 0], ["Ru", "2c", 0, 0.5, 0.25], ["Rh", "2d", 0, 0.5, 0.75], ["As", "4e", 0, 0, 0.3516]], "relaxed_in": "r²SCAN", "starting_structure": "a calculated one from the Open Quantum Materials Database"}, "ground_state": {"method": "r²SCAN", "program": "our DFT code", "energy_above_hull_meV_per_atom": 0, "magnetic_order": "none"}, "notes_on_the_results": {"notes": ["Within 1.5 eV of the Fermi level the density of states, per eV and atom and averaged over about 0.1 eV, is highest (1.32) at the lower end of that range. Within 1.5 eV of the Fermi level it is lowest (0.23) at −0.30 eV."]}, "run_times": {"this_property": ["Our DFT code, r²SCAN single point with density of states, 2 runs (5 atoms, 9×9×9 k-mesh, 17×17×17 k-mesh for the density of states): 19 to 22 s each on 16 vCPUs (AMD EPYC).", "Of these, the runs added for the analysis of the shells (methods run: r²SCAN) used 5.1 vCPU-minutes.", "Of these, the runs added for the analysis of the Fermi level (methods run: r²SCAN) used 5.9 vCPU-minutes.", "A calculation may also rest on runs that weren't added for it."]}}